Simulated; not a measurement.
{"material": "amorphous SiO₂/largely crystalline HfO₂ with an oxide layer of 50% Gd and 50% Ho", "family": "dipole layers between amorphous silica and largely crystalline hafnia", "design": {"dopant": "Ho", "codopant": "Gd", "share": 50}, "added_cations_1e14_per_cm2": {"Gd": 3.63, "Ho": 3.63}, "method": "Learned potentials made this structure. NEP89 quenched the two films, and PET-MAD relaxed them, and then, with every mass set to 25 u, melted the middle of the stack at 5000 K, held it at 3200 K for 4.5 ps, cooled it to 1400 K in 9 ps and then to 100 K, and relaxed it. r²SCAN in VASP at 420 eV (PAW, Γ point, dipole correction) then relaxed it for up to 12 steps, towards 0.12 eV/Å. Atoms tagged 0 stayed where the potentials put them, and those tagged 2 moved as one body. A threshold shift is the vacuum step of a blank, which is the same stack with a layer of HfO₂, less this stack's. The learned potential is poor for open 4f shells, so it melted Y in place of Gd, and only the DFT relaxation tells the two apart. There Gd is trivalent, with its 4f electrons held in the core, so their levels are left out of the gap. The learned potential is poor for open 4f shells, so it melted Y in place of Ho, and only the DFT relaxation tells the two apart. There Ho is trivalent, with its 4f electrons held in the core, so their levels are left out of the gap. Our DFT code has no PAW file of Eu, Gd or Yb with 4f in the core, so VASP calculated these cells. The undoped ones are our DFT code's.", "check_against_measurements": "This method missed its check: for six elements, differences between mean shifts were 0.32 V off, where 0.25 was allowed and predicting no change gives 0.44. That supports a large change's direction, and not its size. The other quantities are unchecked. Measured with Gd alone, in other stacks: about −0.35 V from a cap of unknown dose, though +0.11 V without the gate's silicon overlayer (Caraveo-Frescas et al., Applied Physics Letters, 2012). No measured shift was compared for Ho.", "limits": "There is no silicon channel, gate metal or fixed charge, and the layer was put at the interface by hand. The potentials have no explicit long-range electrostatics. PET-MAD's energies favour large dipoles more than r²SCAN's do, so it probably exaggerates differences between layers. The slab's free faces can set its gap. The melt's height is fixed by an assumed volume for each oxide, which the added thickness mostly repeats.", "note": "This is one small glass. Its step scatters from glass to glass by 0.6 to 1.2 V, depending on the layer, so only the mean of many is a prediction. A state's shares are of its weight inside VASP's PAW spheres, and another division would give other shares.", "caution": "Some of these results are doubtful; see the notes after them.", "zero_of_the_shifts": "The blank only adds HfO₂ to HfO₂, which should shift nothing, yet its vacuum step lies 0.26 ± 0.05 V from that of the stack with no layer, for an unknown cause. So the zero of these shifts is unsure by about that much, and those from the blank were mostly more negative than the measured ones.", "threshold_shift_of_all_cells_V": {"mean": -0.358, "standard_error": 0.07, "cells": 127, "mean_from_the_stack_with_no_layer": -0.099}, "r2SCAN": {"vacuum_step_hafnia_less_silica_eV": -2.655, "slab_gap_eV": 3.358, "highest_filled_state_shares": {"O": 0.91, "Si": 0.0, "Hf": 0.0, "Gd": 0.05, "Ho": 0.04}, "lowest_empty_state_shares": {"O": 0.15, "Si": 0.0, "Hf": 0.85, "Gd": 0.0, "Ho": 0.0}, "threshold_shift_V": 0.656, "largest_force_left_eV_per_angstrom": 0.644, "dopants": {"Gd": {"effective_coordination_number": 4.65, "oxygen_bond_angstrom": 2.263, "share_of_its_oxygens_on_Si": 0.5, "share_of_its_oxygens_on_Hf": 0.25}, "Ho": {"effective_coordination_number": 4.51, "oxygen_bond_angstrom": 2.201, "share_of_its_oxygens_on_Si": 0.31, "share_of_its_oxygens_on_Hf": 0.44}}, "Si_O_Si_bridges": 44, "oxygens_on_one_Si": 8, "O_O_bonds": 0}, "HSE06_on_that_structure": {"slab_gap_eV": 4.52}, "structure_from_the_learned_potentials": {"cell_angstrom": [10.5, 10.5, 29.0], "elements": "O O O O Si O O Si O O O Si O O Si O O Si O O O O O O O O O O Si O Si O Si O O Si O Si O O O O Si O Si O O Si O O Si Si Si O O Si O O O O O Si Si O Si Si O Si Si Si O O O O O O O O O O O Hf Hf O Hf Hf O O O O O O O O O O O O O Hf O Hf O Hf O O O Hf O O O O Hf O O O O O Hf O Hf O Hf Hf Hf Hf Hf Hf Hf Hf O O O Hf Hf O O Hf O O O Hf O Hf Gd O Ho O Ho O O Gd O Gd Ho O O O O O Gd Ho O O", "tags": "10111101010011110011001101001001100010001001010101010111000000010100100111211111222121211122212122222212121112221111221211211111212212222222111211111111111111111111", "positions_angstrom": [[0.878, 1.869, 9.8], [8.316, 8.392, 5.364], [4.888, 4.251, 11.624], [1.478, 0.11, 12.067], [1.85, 3.589, 12.41], [9.152, 5.345, 13.074], [6.318, 6.711, 5.185], [4.098, 3.585, 10.362], [1.421, 1.264, 5.439], [6.316, 0.5, 10.59], [6.534, 1.057, 5.864], [5.37, 5.598, 5.877], [4.502, 2.092, 9.715], [4.853, 7.141, 11.24], [8.827, 8.841, 11.302], [0.305, 3.399, 11.883], [9.181, 1.003, 5.505], [1.27, 0.757, 8.736], [8.324, 9.995, 12.378], [9.085, 1.629, 11.232], [0.269, 9.429, 5.64], [5.67, 9.144, 5.672], [8.358, 7.6, 12.217], [3.465, 7.462, 9.039], [2.613, 5.385, 7.48], [6.913, 5.6, 11.704], [7.86, 4.992, 8.041], [8.038, 2.604, 7.222], [5.351, 5.763, 12.096], [3.978, 0.631, 5.64], [2.709, 4.539, 6.096], [9.111, 5.928, 10.257], [3.804, 8.127, 10.483], [3.137, 3.019, 6.393], [5.168, 0.045, 7.937], [8.206, 8.943, 8.264], [1.422, 9.851, 9.494], [0.126, 0.5, 6.022], [1.202, 4.577, 5.503], [2.591, 0.856, 7.809], [2.639, 3.374, 10.986], [9.595, 8.329, 7.685], [6.825, 8.054, 5.946], [4.938, 6.027, 13.623], [2.78, 1.459, 6.308], [4.205, 4.809, 9.277], [8.992, 4.563, 5.702], [8.455, 5.993, 11.796], [10.44, 6.802, 5.711], [7.122, 1.569, 13.293], [10.389, 5.257, 6.184], [1.343, 9.408, 11.06], [3.793, 6.082, 8.32], [10.393, 8.717, 11.201], [9.422, 3.513, 9.562], [8.579, 1.131, 12.657], [3.939, 5.173, 5.208], [8.042, 10.459, 7.698], [7.034, 8.044, 7.575], [0.086, 0.824, 7.635], [4.993, 6.322, 7.277], [9.786, 8.22, 6.07], [7.77, 4.099, 6.692], [8.13, 8.906, 9.861], [9.235, 4.966, 8.911], [5.103, 0.518, 9.558], [6.305, 4.276, 6.033], [5.329, 0.082, 6.314], [10.217, 2.622, 10.622], [7.97, 1.132, 6.587], [10.423, 5.112, 7.819], [2.432, 8.228, 11.326], [2.551, 5.069, 18.915], [8.937, 3.621, 16.198], [5.837, 7.074, 23.761], [10.067, 8.874, 18.035], [4.839, 3.536, 20.1], [7.436, 3.516, 19.872], [4.71, 0.104, 20.142], [4.681, 7.096, 20.136], [8.6, 1.822, 21.998], [1.88, 8.819, 23.387], [4.466, 0.071, 22.288], [6.488, 9.313, 14.468], [9.714, 3.572, 22.288], [6.275, 5.25, 19.699], [5.878, 5.317, 21.805], [10.33, 3.604, 19.998], [7.222, 0.098, 19.771], [9.999, 1.724, 18.17], [8.279, 7.068, 23.813], [3.027, 0.07, 23.812], [3.351, 5.321, 22.0], [4.856, 1.752, 18.034], [0.586, 7.072, 23.759], [2.377, 2.146, 18.671], [5.837, 3.57, 23.763], [0.63, 8.818, 21.802], [3.028, 3.57, 23.815], [1.879, 5.32, 23.387], [8.279, 0.07, 23.811], [7.132, 8.819, 23.388], [9.987, 7.078, 20.114], [1.88, 1.818, 23.387], [3.434, 3.85, 16.261], [0.628, 5.321, 21.801], [1.819, 7.486, 18.845], [0.619, 8.841, 19.736], [8.923, 7.166, 16.095], [3.35, 1.821, 21.999], [8.602, 8.819, 21.998], [8.599, 5.321, 21.997], [8.61, 7.064, 18.147], [1.182, 6.212, 15.519], [4.996, 5.32, 18.123], [7.619, 5.288, 18.086], [8.278, 3.572, 23.815], [5.878, 1.812, 21.805], [3.709, 6.875, 18.322], [0.627, 1.811, 21.803], [3.748, 3.582, 18.086], [0.4, 9.263, 14.802], [7.13, 1.818, 23.389], [6.1, 8.821, 19.656], [3.496, 0.253, 18.391], [0.764, 5.464, 19.624], [0.743, 1.666, 19.679], [8.818, 3.58, 18.234], [4.465, 3.571, 22.291], [6.165, 1.86, 19.637], [3.028, 7.07, 23.813], [5.878, 8.818, 21.805], [1.923, 10.36, 19.61], [9.716, 0.071, 22.286], [7.131, 5.32, 23.389], [3.35, 8.82, 21.998], [0.587, 3.572, 23.757], [4.466, 7.072, 22.288], [5.838, 0.071, 23.761], [0.587, 0.07, 23.759], [2.007, 5.052, 13.028], [8.608, 0.06, 18.221], [7.236, 7.067, 19.841], [9.716, 7.071, 22.286], [1.803, 0.482, 14.069], [4.272, 9.703, 10.303], [9.833, 5.341, 15.076], [7.5, 1.912, 17.883], [4.648, 9.019, 15.578], [9.539, 1.264, 13.95], [10.122, 5.394, 18.049], [5.709, 10.393, 12.652], [4.651, 8.866, 18.166], [3.151, 5.391, 14.758], [1.195, 8.152, 16.363], [7.445, 8.772, 18.056], [2.813, 10.084, 16.638], [3.505, 7.246, 16.335], [8.495, 10.493, 16.245], [3.908, 10.142, 13.927], [8.686, 8.954, 14.691], [7.981, 1.863, 15.41], [2.202, 2.519, 13.572], [9.909, 0.038, 20.139]]}, "structure_after_r2SCAN": {"cell_angstrom": [10.5, 10.5, 29.0], "elements": "O O O O Si O O Si O O O Si O O Si O O Si O O O O O O O O O O Si O Si O Si O O Si O Si O O O O Si O Si O O Si O O Si Si Si O O Si O O O O O Si Si O Si Si O Si Si Si O O O O O O O O O O O Hf Hf O Hf Hf O O O O O O O O O O O O O Hf O Hf O Hf O O O Hf O O O O Hf O O O O O Hf O Hf O Hf Hf Hf Hf Hf Hf Hf Hf O O O Hf Hf O O Hf O O O Hf O Hf Gd O Ho O Ho O O Gd O Gd Ho O O O O O Gd Ho O O", "tags": "10111101010011110011001101001001100010001001010101010111000000010100100111211111222121211122212122222212121112221111221211211111212212222222111211111111111111111111", "positions_angstrom": [[0.974, 1.967, 9.707], [8.316, 8.392, 5.364], [4.762, 4.427, 11.708], [1.494, 0.091, 12.012], [1.831, 3.451, 12.367], [9.173, 5.187, 12.924], [6.318, 6.711, 5.185], [4.106, 3.643, 10.38], [1.421, 1.264, 5.439], [6.442, 0.527, 10.418], [6.534, 1.057, 5.864], [5.37, 5.598, 5.877], [4.561, 2.157, 9.779], [5.008, 7.281, 11.084], [8.953, 8.71, 11.234], [0.3, 3.181, 11.892], [9.181, 1.003, 5.505], [1.27, 0.757, 8.736], [8.538, 9.888, 12.287], [9.208, 1.418, 11.018], [0.269, 9.429, 5.64], [5.67, 9.144, 5.672], [8.433, 7.509, 12.184], [3.454, 7.481, 9.007], [2.613, 5.385, 7.48], [6.931, 5.577, 11.546], [7.86, 4.992, 8.041], [8.038, 2.604, 7.222], [5.422, 5.928, 11.958], [3.978, 0.631, 5.64], [2.709, 4.539, 6.096], [9.156, 5.972, 10.2], [3.867, 8.222, 10.391], [3.137, 3.019, 6.393], [5.168, 0.045, 7.937], [8.206, 8.943, 8.264], [1.389, 9.85, 9.486], [0.126, 0.5, 6.022], [1.202, 4.577, 5.503], [2.591, 0.856, 7.809], [2.635, 3.432, 10.956], [9.595, 8.329, 7.685], [6.825, 8.054, 5.946], [5.048, 6.314, 13.483], [2.78, 1.459, 6.308], [4.248, 4.851, 9.303], [8.992, 4.563, 5.702], [8.488, 5.921, 11.714], [10.44, 6.802, 5.711], [7.445, 1.483, 13.207], [10.389, 5.257, 6.184], [1.392, 9.365, 11.035], [3.793, 6.082, 8.32], [10.514, 8.53, 11.172], [9.392, 3.534, 9.615], [8.871, 1.002, 12.521], [3.939, 5.173, 5.208], [8.042, 10.459, 7.698], [7.034, 8.044, 7.575], [0.086, 0.824, 7.635], [4.993, 6.322, 7.277], [9.786, 8.22, 6.07], [7.77, 4.099, 6.692], [8.173, 8.842, 9.857], [9.235, 4.966, 8.911], [5.144, 0.576, 9.511], [6.305, 4.276, 6.033], [5.329, 0.082, 6.314], [10.237, 2.556, 10.536], [7.97, 1.132, 6.587], [10.423, 5.112, 7.819], [2.546, 8.25, 11.308], [3.249, 4.639, 18.418], [9.606, 3.292, 15.858], [6.625, 6.704, 23.28], [10.77, 8.508, 17.61], [5.563, 3.151, 19.631], [8.157, 3.167, 19.475], [5.437, -0.272, 19.669], [5.423, 6.704, 19.695], [9.387, 1.453, 21.518], [2.667, 8.45, 22.907], [5.254, -0.299, 21.807], [6.843, 9.086, 14.242], [10.501, 3.203, 21.807], [6.979, 4.883, 19.23], [6.666, 4.947, 21.324], [11.1, 3.213, 19.557], [7.936, -0.279, 19.33], [10.726, 1.342, 17.72], [9.067, 6.699, 23.333], [3.815, -0.3, 23.331], [4.138, 4.951, 21.519], [5.595, 1.353, 17.574], [1.374, 6.702, 23.279], [3.12, 1.738, 18.184], [6.625, 3.2, 23.282], [1.417, 8.449, 21.322], [3.815, 3.2, 23.334], [2.667, 4.95, 22.906], [9.066, -0.3, 23.331], [7.919, 8.449, 22.908], [10.703, 6.732, 19.682], [2.667, 1.448, 22.907], [4.228, 3.382, 15.799], [1.415, 4.951, 21.32], [2.516, 7.044, 18.531], [1.35, 8.48, 19.288], [9.552, 6.748, 15.746], [4.138, 1.452, 21.518], [9.389, 8.45, 21.518], [9.387, 4.951, 21.517], [9.307, 6.655, 17.767], [1.699, 5.78, 15.477], [5.69, 4.939, 17.669], [8.307, 4.904, 17.666], [9.066, 3.202, 23.334], [6.665, 1.442, 21.325], [4.382, 6.466, 17.91], [1.415, 1.442, 21.323], [4.484, 3.173, 17.643], [0.845, 8.936, 14.519], [7.918, 1.449, 22.909], [6.804, 8.441, 19.171], [4.228, -0.168, 17.902], [1.511, 5.125, 19.185], [1.491, 1.288, 19.193], [9.562, 3.245, 17.873], [5.252, 3.202, 21.811], [6.9, 1.487, 19.186], [3.815, 6.7, 23.332], [6.666, 8.448, 21.324], [2.661, 9.972, 19.122], [10.504, -0.299, 21.805], [7.918, 4.95, 22.909], [4.138, 8.45, 21.517], [1.375, 3.202, 23.276], [5.253, 6.702, 21.808], [6.625, -0.298, 23.28], [1.374, -0.299, 23.279], [1.755, 4.897, 13.08], [9.32, -0.308, 17.818], [7.938, 6.691, 19.396], [10.504, 6.701, 21.805], [2.141, 0.299, 14.003], [4.296, 9.792, 10.234], [10.457, 4.934, 14.613], [8.228, 1.58, 17.545], [4.989, 8.424, 14.916], [9.918, 1.142, 13.723], [10.773, 5.022, 17.716], [6.042, 10.342, 12.477], [5.316, 8.451, 17.728], [3.482, 4.965, 14.506], [1.756, 7.799, 16.008], [8.181, 8.396, 17.641], [3.351, 9.616, 16.256], [3.981, 6.778, 16.026], [9.048, 10.214, 15.889], [4.201, 9.922, 13.584], [9.068, 8.545, 14.478], [8.428, 1.628, 15.241], [2.422, 2.476, 13.506], [10.659, -0.327, 19.69]]}, "notes_on_the_results": {"known_limit": "Where our DFT code holds a lanthanide's 4f shell in the core, it uses pslibrary's PAW files with an added f projector. That projector was set by agreement with VASP, so a repeat in VASP isn't wholly independent. "}, "run_times": ["melt and quench of 2 cells with the learned potential PET-MAD, 64 runs (164 atoms): 2,110 to 5,670 s each on 4 vCPUs (AMD EPYC, Intel Xeon).", "r²SCAN relaxation in VASP, 128 runs (164 atoms): 1,532 to 10,243 s each on 16 vCPUs (AMD EPYC, Intel Xeon).", "HSE06 single point in VASP, 4 runs (164 atoms): 1,679 to 2,540 s each on 16 vCPUs (AMD EPYC, Intel Xeon)."]}